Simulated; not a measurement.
{"formula": "ZrWMoO8", "space_group": "P3m1", "property": "second-order optical susceptibility", "method": {"name": "r²SCAN perturbation theory to third order, for the electrons at low frequency with the ions held, on the structure from r²SCAN+rVV10", "program": "The DFT code, with our own scripts for the figures over directions", "known_error": "In our tests on 17 crystals with gaps over 1.5 eV in r²SCAN, a main entry was typically 15% from the one measured with infrared light and at worst 3 times it, in NaNO₂, and small entries were far rougher."}, "notes": ["The response has local fields but no excitons, and keeps r²SCAN's own gap, which is about 3.8 eV on its k-mesh, though a mesh can miss the band edges.", "d is half of χ⁽²⁾, in Voigt's notation with x along a and z along c. Symmetry, and Kleinman's at low frequency, gives the entries that aren't listed, and all change sign in the inverted crystal.", "A powder's d is Kurtz and Perry's root mean square over orientations, which ignores phase matching. The largest d is a size, without its sign.", "Miller's ratio is the powder's d over the cube of the mean linear susceptibility.", "The values leave out spin–orbit coupling.", "The remaining notes are on the crystal's structure and ground state.", "In a wide-gap oxide of Ti, V, Nb, Ta, Mo or W, the gap in r²SCAN+rVV10 is typically 0 to 15% below the measured edge of absorption, by our tests."], "caution": "The crystal's structure or ground state is in some doubt; see the notes after the results.", "values": {"powder_d_pm_per_V": 0.34, "largest_d_with_pump_and_harmonic_polarised_alike_pm_per_V": 0.65, "light_polarised_for_that_d": "along c", "d_pm_per_V": {"d33": 0.65, "d22": -0.29, "d31": 0.01}, "refractive_indices_for_light_polarised": {"across c": 1.998, "along c": 1.85}, "miller_ratio_pm_per_V": 0.016}, "structure": {"cell": {"a": 5.938, "c": 5.476}, "sites": [["Zr", "1a", 0, 0, 0], ["W", "1b", "1/3", "2/3", 0.3131], ["Mo", "1c", "2/3", "1/3", 0.689], ["O", "1b", "1/3", "2/3", 0.6272], ["O", "1c", "2/3", "1/3", 0.3783], ["O", "3d", 0.1671, 0.8329, 0.2132], ["O", "3d", 0.832, 0.168, 0.7893]], "relaxed_in": "r²SCAN+rVV10", "starting_structure": "a calculated one from the Materials Project"}, "ground_state": {"method": "r²SCAN+rVV10", "program": "dft", "energy_above_hull_meV_per_atom": 58, "magnetic_order": "none"}, "notes_on_the_results": {"notes": ["The remaining notes are on the crystal's structure and ground state.", "In a separate calculation of its elastic constants at 0 K, a strain lowered the structure's energy, so it came out mechanically unstable. These values are for it undistorted.", "The crystal's relaxation moved far from the starting structure.", "Another structure of this formula, one from the Materials Project in space group R3, lies 19 meV per atom below the crystal."]}, "run_times": {"this_property": ["r²SCAN DFPT Raman tensors and χ⁽²⁾ with their ground state (11 atoms, 3×3×3 k-mesh, 4×4×4 k-mesh for the density and further k-points of its own for the field's response): 25 s on 16 vCPUs (AMD EPYC)."]}}